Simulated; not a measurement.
{"formula": "Ca5Cr3O12Cl", "space_group": "P6_3", "property": "band gap", "method": {"name": "HSE06, without phonons or spin–orbit coupling", "program": "dft", "known_error": "In our tests on 44 magnetic insulators of 3d metals, HSE06 missed the measured gap, mostly an edge of absorption, by 0.7 eV on average, and was usually too wide."}, "notes": ["HSE06's band edges were sought on its k-mesh, at points where the ground state's bands lie at or near their edges, and where its own levels pointed to a narrower gap. So a place that symmetry doesn't fix is usually taken from those bands, and is only rough.", "Coordinates of k are in the reciprocal axes of the conventional cell.", "The remaining notes are on the crystal's structure and ground state.", "r²SCAN+U can choose the wrong magnetic order, or give one to a crystal that really has none."], "caution": "The crystal's structure or ground state is in some doubt; see the notes after the results.", "structure": {"cell": {"a": 10.174, "c": 6.709}, "sites": [["Ca", "2b", "1/3", "2/3", 0], ["Ca", "2b", "1/3", "2/3", 0.4986], ["Ca", "6c", 0.0336, 0.2778, 0.75], ["Cr", "6c", 0.0302, 0.6187, 0.7531], ["Cl", "2a", 0, 0, 0.3535], ["O", "6c", 0.0854, 0.7403, 0.5562], ["O", "6c", 0.0933, 0.7363, 0.9525], ["O", "6c", 0.1439, 0.5372, 0.7472], ["O", "6c", 0.1509, 0.5208, 0.2507]], "relaxed_in": "r²SCAN+U (U = 1 eV on Cr)", "starting_structure": "a calculated one from the Materials Project"}, "values": {"band_gap_eV": 2.38, "gap_type": "direct", "valence_top_at": "near k = (0.2, 0.11, 0)", "conduction_bottom_at": "near k = (0.2, 0.11, 0)", "least_direct_gap_eV": 2.38, "sizes_of_the_largest_moments_within_atomic_spheres_μB": {"Cr": 0.77}}, "ground_state": {"method": "r²SCAN+U", "program": "dft", "energy_above_hull_meV_per_atom": 3, "band_gap_eV": 0.62, "magnetic_order": "ferrimagnetic", "kind_of_order_is_decided_in_this_method": false}, "notes_on_the_results": {"notes": ["Both edges belong to the majority spin.", "The valence bands are as high at M, to within 0.01 eV.", "The conduction bands are as low at Γ, to within 0.01 eV.", "The remaining notes are on the crystal's structure and ground state.", "The crystal's relaxation began in space group P6_3/m with 42 atoms in the primitive cell, and didn't keep that symmetry.", "The magnetic order is undecided, since the lowest states are too close to rank with confidence."]}, "run_times": {"this_property": ["HSE06 single point with band energies (42 atoms, 12 k-points, bands at 5 k-points, spin-polarised): 2.1 min on 32 vCPUs (AMD EPYC)."]}}